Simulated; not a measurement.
{"formula": "TiFe2Zn", "space_group": "P4/mmm", "property": "magnetic ground state among collinear orders", "method": {"name": "r²SCAN", "program": "dft", "known_error": "On metals of V to Ni other than oxides and halides in our tests, it told rightly whether a magnet has a net moment or is an antiferromagnet in 82 of 96, made strong magnets' net moments 14% too large on average, and gave moments to 13 of 22 that have no magnetic order. Its competing phases and elements may have used any of our builds. Put on one zero, their energies agreed within 0.13 meV per atom in nine of ten, but about one magnetic run in fifty ended in another state."}, "notes": ["The moments are spins alone, and a site's is that within a sphere whose radius is about 0.4 of its atom's shortest bond.", "Moments that are too large can reverse the polarisation's sign, as they do in iron.", "r²SCAN puts the magnetic metals Cr, Fe and Co too low in energy beside many of their compounds, so one that has been made can seem unstable, most of all where that element is among its competing phases.", "In our tests r²SCAN made most magnetic metals' net moments too large, a few by over half. A weak moment can be several times too large, and even a large one may not be real."], "caution": "Some of these results are doubtful; see the notes after them.", "structure": {"cell": {"a": 3.805, "c": 3.579}, "sites": [["Ti", "1a", 0, 0, 0], ["Fe", "2e", 0, 0.5, 0.5], ["Zn", "1c", 0.5, 0.5, 0]], "relaxed_in": "r²SCAN", "starting_structure": "a calculated one from the Alexandria database"}, "values": {"magnetic_order": "ferrimagnetic", "kind_of_order_is_decided_in_this_method": true, "net_moment_μB_per_formula_unit": 2.81, "magnetisation_T": 0.63, "site_moments_μB": {"Ti": -1.01, "Fe": 2.23, "Zn": -0.09}, "spin_polarisation_at_fermi_level_percent": -23, "list_of_orders": [{"order": "the ground state's order (spins opposed in all of the Fe–Ti pairs at 2.61 Å, none of the Fe–Fe pairs at 2.69 Å and none at 3.57 Å)", "energy_meV_per_magnetic_atom": 0}, {"order": "spins opposed in none of the Fe–Fe pairs at 2.69 Å and all at 3.57 Å (no moment on Ti)", "energy_meV_per_magnetic_atom": 127}, {"order": "spins opposed in all of the Fe–Fe pairs at 2.69 Å and none at 3.57 Å (no moment on Ti)", "energy_meV_per_magnetic_atom": 183}]}, "ground_state": {"method": "r²SCAN", "program": "dft", "energy_above_hull_meV_per_atom": 135}, "notes_on_the_results": {"notes": ["By their coarse meshes of k-points, the list's energies can be several meV off.", "The polarisation is averaged over about 0.1 eV, and is negative since it favours the minority spin.", "This is the lowest state found from 18 collinear starts. The list's distances and energies, per Fe, are from rougher runs with fewer k-points, on the structure relaxed from parallel spins. Some spins of a parallel start turned over by themselves, so there is no relaxed parallel state to compare with. The list leaves out further states, from +209 up."]}}